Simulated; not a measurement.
{"property": "migration barrier, by several methods", "host": "BAs", "host_structure": "zinc-blende", "defect": "interstitial Cl", "charge": -1, "unpaired_electrons": 0, "definition": "The highest point of the lowest path that was found on which the guest can travel without end in at least one direction, counted from the defect's lowest form (a form is a relaxed local minimum), at a fixed charge and spin. As for diffusion in equilibrium, the path needn't pass through that form, though a guest that starts there has to get out of it first. The guest may take a host atom's site while that atom stays beside it (within 3.3 Å for the lowest form, unless the path has a lower one, and about 4.7 Å on the way, or 0.3 Å more in the larger cell). It leaves out the energy to form the defect, and any trapping at others. That path is r²SCAN's, for travel in all three dimensions. A rough first look in r²SCAN tried the charges +1 and −1. This one was taken as the lowest of those over part of the gap. It needn't be the stable one at a given Fermi level.", "in_every_method": "The structures are r²SCAN's, in fixed supercells on the host's r²SCAN lattice, and the other methods' values are at those. A method shares the doubts of those that it builds on. There is no zero-point, thermal or spin–orbit term, and the two functionals have no added dispersion term. The values are for supercells with no spin polarisation, and a state with opposite moments on two parts of the defect can be lower. A charged cell has a uniform background, and no correction, which would nearly cancel in a barrier.", "check_against_measurements": "Only the two functionals were set against measurements of anything like this defect. The search can miss a lower form or path, which no later method would mend, and a measured barrier can include trapping or be along a harder direction.", "methods": [{"method": "r²SCAN", "program": "dft", "how": "Plane-wave PAW DFT, on the host's r²SCAN lattice, with the supercell fixed and all atoms free. Forms were relaxed from many starts and joined by climbing-image elastic bands, in r²SCAN at 420 eV, in 64 sites with 2×2×2 k-points. The search then went on from its low forms and hops in 216 sites with one mean-value k-point. In all it took 63 relaxations and 45 bands in r²SCAN. r²SCAN's barrier is from single points on the deciding structures, at 520 eV with 2×2×2 k-points. Those runs were made earlier, and aren't among the times below.", "known_error": "It missed 10 loosely measured barriers of interstitials, most in nitrides, by 0.43 eV on average (at worst 1.15 too low).", "barrier_eV": 1.59}, {"method": "HSE06", "program": "dft", "how": "r²SCAN's value, plus the change from r²SCAN to HSE06 in self-consistent single points, in 64 sites at 520 eV with 2×2×2 k-points.", "known_error": "With its own structures it did about as well as r²SCAN on those.", "barrier_eV": 1.72}, {"method": "RPA+ on r²SCAN's orbitals", "program": "dft", "how": "r²SCAN's value, plus the change from r²SCAN to exact exchange with random-phase correlation and a local short-range correction, evaluated once on r²SCAN's orbitals. That is for the whole cell of 64 sites at 500 eV, without the cores' correlation, at the one k-point (½, ½, 0).", "known_error": "It wasn't checked on this sort of defect, and was no nearer than r²SCAN to other guests' measured barriers. Another k-point moved its change by up to 0.24 eV in a test with a small gap, and by 0.03 or less in four others.", "doubts": ["Some of these results are doubtful; see the notes after them."], "barrier_eV": 1.69, "each_run_with_its_scf": ["13.2 minutes on 32 vCPUs, with 18 GiB", "12.4 minutes on 32 vCPUs, with 18 GiB"], "notes_on_the_results": {"doubts": ["r²SCAN's gap at that k-point is only 0.41 eV in one structure, and the RPA is unsure at small gaps."]}}, {"method": "RPA+ on HSE06's orbitals", "program": "dft", "how": "HSE06's value, plus the change from HSE06 to exact exchange with random-phase correlation and a local short-range correction, evaluated once on HSE06's orbitals. That is for the whole cell of 64 sites at 500 eV, without the cores' correlation, at the one k-point (½, ½, 0).", "known_error": "It wasn't checked on this sort of defect, and was no nearer than r²SCAN to other guests' measured barriers. Other k-points moved its change by up to 0.05 eV in five hops in Si and Ge.", "barrier_eV": 1.72, "each_run_with_its_scf": ["14.6 minutes on 32 vCPUs, with 21 GiB", "15.8 minutes on 32 vCPUs, with 22 GiB"]}, {"method": "CCSD(T) embedded in RPA+", "program": "dft", "how": "The value in RPA+ on HSE06's orbitals, plus the change when coupled cluster with singles, doubles and perturbative triples replaces it for 26 electrons on and around 1 Cl, 1 As and 4 B, in the same cell and at the same k-point. It keeps about 8 to 11 virtual natural orbitals for each occupied one, with an MP2 correction for more. The rest of the crystal stays in RPA+.", "known_error": "It wasn't checked on this sort of defect, and was no nearer than r²SCAN to other guests' measured barriers. A larger region or more virtual orbitals moved it by up to 0.03 eV in five simple closed-shell hops.", "barrier_eV": 1.76, "each_run_with_its_scf_and_rpa": ["24.6 minutes on 32 vCPUs, with 21 GiB", "31.4 minutes on 32 vCPUs, with 22 GiB"]}], "warnings_in_those_runs": {"correlation_precision": "With these settings, the correlated method runs partly below double precision."}, "structures": {"about": "r²SCAN's places in the smaller cell, in Å, of the atoms near the change, at the minimum and then at the saddle, where like atoms are paired by nearness. The saddle needn't lie beside the minimum, so the arrows needn't show a single hop, and an atom's periodic image may be nearer to the guest than the place that is shown. A star marks CCSD(T)'s region.", "unit_cell_ang": [[4.784, 0.0, 0.0], [0.0, 4.784, 0.0], [0.0, 0.0, 4.784]], "supercell_ang": [[0.0, 0.0, 9.568], [9.568, 0.0, 0.0], [0.0, 9.568, 0.0]], "atoms": ["Cl* 0.00 0.00 0.00 → -0.13 -0.34 -0.35", "As* 1.81 -1.00 -1.02 → 1.93 -0.35 -0.36", "B* -0.48 1.19 1.18 → -0.37 1.09 1.07", "B* 2.42 0.83 -1.66 → 2.51 0.97 -1.69", "B* 2.42 -1.65 0.82 → 2.51 -1.68 0.95", "B* -0.05 -1.73 -1.75 → -0.36 -1.80 -1.81", "As 3.59 -0.36 -2.84 → 3.57 -0.33 -2.83", "As 3.60 -2.83 -0.38 → 3.57 -2.81 -0.35", "As -1.44 -0.27 2.21 → -1.38 -0.30 2.13", "As -1.44 2.23 -0.29 → -1.38 2.14 -0.31", "As 1.15 -2.88 -2.89 → 1.11 -2.74 -2.76", "As -1.26 -2.74 -0.39 → -1.37 -2.84 -0.42", "As -1.26 -0.38 -2.75 → -1.37 -0.41 -2.85", "B -2.46 -1.51 0.85 → -2.48 -1.55 0.83", "B -2.46 0.87 -1.53 → -2.48 0.85 -1.56", "As 3.49 2.02 -0.38 → 3.57 2.11 -0.39", "As 3.49 -0.36 2.00 → 3.57 -0.37 2.09", "B 4.76 -1.56 -1.57 → 4.72 -1.55 -1.57", "B 2.34 -1.57 -4.00 → 2.31 -1.54 -3.95", "B 2.34 -3.99 -1.58 → 2.31 -3.94 -1.55", "As 1.09 2.09 2.08 → 1.11 2.03 2.02", "B 4.69 0.85 0.83 → 4.72 0.85 0.83"]}, "run_times": ["r²SCAN single point, in the DFT code, 2 runs (65 atoms): 17 s each on 16 vCPUs (AMD EPYC).", "HSE06 single point, in the DFT code, 2 runs (65 atoms): 94 to 96 s each on 16 vCPUs (AMD EPYC).", "RPA+ single point on r²SCAN's orbitals, in the DFT code, 2 runs (65 atoms): 743 to 792 s each on 32 vCPUs (AMD EPYC).", "RPA+ single point on HSE06's orbitals, in the DFT code, 2 runs (65 atoms): 876 to 952 s each on 32 vCPUs (AMD EPYC).", "CCSD(T) within RPA+ single point on HSE06's orbitals, in the DFT code, 2 runs (65 atoms): 1,474 to 1,886 s each on 32 vCPUs (AMD EPYC)."]}